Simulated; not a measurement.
{"formula": "K4Np3PuS8", "space_group": "R-3m", "property": "magnetic ordering temperature, exchange couplings and magnons", "method": {"name": "r²SCAN linear response, with a classical Monte Carlo", "program": "The DFT code and UppASD 6.0.2", "known_error": "Our tests had too few crystals with such spins to give its error."}, "notes": ["These values belong to the calculated collinear order, which may well not be the real one, and another order would have others.", "Because of the f moments of Np and Pu, none of the figures below is given as a value.", "The spins are turned slightly, with all the electrons free to relax, and the energy is mapped on E = −Σ J e·e over pairs of unit vectors, so a positive J favours parallel spins.", "The response is on a k-mesh of 64 points, with 172 empty bands and a smearing of 0.05 eV.", "The Curie–Weiss temperature is much rougher than an ordering temperature, and can have the wrong sign where couplings compete.", "The remaining notes are on the crystal's structure and ground state.", "A partly filled 5f shell has several states in r²SCAN, and a calculation can end in one that is up to 0.1 eV per atom above the lowest, with another gap and another ranking of the magnetic orders.", "The ground state's moments on neptunium and plutonium are the spins alone, without the orbital moments that spin–orbit coupling brings. The real moments on neptunium and plutonium, and their order, may be quite different, or they may vanish.", "r²SCAN puts the filled 5f levels of neptunium and plutonium too high and the empty ones too low, so the real gap may be much wider than r²SCAN's.", "r²SCAN+rVV10 can choose the wrong magnetic order, or give one to a crystal that really has none."], "caution": "Some of these results are doubtful; see the notes after them.", "structure": {"cell": {"a": 8.288, "c": 21.755}, "sites": [["K", "3a", 0, 0, 0], ["K", "9e", 0.5, 0, 0], ["Np", "9d", 0.5, 0, 0.5], ["Pu", "3b", 0, 0, 0.5], ["S", "6c", 0, 0, 0.2363], ["S", "18h", 0.1667, 0.8333, 0.0976]], "relaxed_in": "r²SCAN+rVV10", "starting_structure": "a calculated one from the Alexandria database"}, "values": {"curie_temperature_K": null}, "ground_state": {"method": "r²SCAN+rVV10", "program": "dft", "energy_above_hull_meV_per_atom": 0, "magnetic_order": "ferromagnetic", "kind_of_order_is_decided_in_this_method": false}, "notes_on_the_results": {"notes": ["In this calculation it is an insulator, with a gap of 0.38 eV. That is judged on a k-mesh, between whose points so narrow a gap may close. Its spins are Np 3.97 and Pu 5.08 μB, with what they induce around them. Spin–orbit coupling is left out, and the functional describes the f moments of Np and Pu badly, so what follows may be far from the truth.", "The chief couplings in meV, each with the first atom's number of such neighbours: Np–Np +4.9 (1.33 at 4.14 Å), +2.0 (2.67 at 4.14 Å), +0.01 (6 at 8.69 Å); Np–Pu +9.1 (1.33 at 4.14 Å), +6.3 (0.667 at 4.14 Å), −0.19 (2 at 7.18 Å).", "All of one atom's couplings add up to: Np +27.6, Pu +48.5 meV. The model fades them out between 7 and 14 Å, and each sum is of the faded ones, though the chief couplings are given whole. Pairs that the crystal's symmetry relates have different couplings in this order, which no Heisenberg model on a rigid lattice would give. The couplings are therefore averaged for all but the magnons, and then add up to: Np +27.6, Pu +48.5 meV.", "In the model this order is stable against every small turn, so no spiral, canting or other order lies lower.", "In a classical Monte Carlo (UppASD) it orders at 64 K, against 133 K in mean field. In one direction its order has next to no stiffness, since its layers or chains are hardly coupled or since couplings cancel, and a lone layer or chain of such spins never quite orders. So the Monte Carlo's figure is only an estimate: the temperature at which the order spreads across the finite sample that was simulated, or across one of its layers. Whether and where the real crystal orders would depend on its anisotropy and on quantum fluctuations, which are left out. The Curie–Weiss temperature is +132 K for these classical spins.", "Magnons, by UppASD's linear spin-wave theory without anisotropy: their band is 27 meV wide, and the stiffness D of ħω = Dq² is 17 meV Å², the geometric mean of three principal values that run from 1.1 to 66. That is an exchange stiffness A of 0.26 pJ/m.", "With the same couplings, quantum spins that all had one S would have mean-field and Curie–Weiss temperatures (S + 1)/S times as large as these classical ones. But the model's moments differ in size, and if the real spins do too, no such factor holds.", "The remaining notes are on the crystal's structure and ground state.", "The magnetic order is undecided, since an order that lay near or below parallel spins in rougher runs has no final run on this structure."]}, "run_times": {"this_property": ["r²SCAN single point (16 atoms, 36 k-points, spin-polarised, light settings): 5.3 min on 4 vCPUs (Intel Xeon).", "r²SCAN single point with exchange couplings (16 atoms, 4×4×4 k-mesh, spin-polarised): 9.2 min on 32 vCPUs (Intel Xeon).", "UppASD, classical Heisenberg Monte Carlo temperature scan with the model's ground state and spin waves (4 spins and 184 couplings per cell, supercells of some thousands of spins): 52 s on 16 vCPUs (AMD EPYC).", "Together these used 5.5 vCPU-hours."]}}